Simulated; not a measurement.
{"formula": "CaMgSe2", "space_group": "R-3m", "property": "lattice thermal conductivity", "of": {"temperature_K": 300}, "method": {"name": "the phonons' Boltzmann equation with three-phonon, four-phonon and isotope scattering, and wave-like tunnelling between branches, on forces from r²SCAN", "program": "The DFT code, phono3py 4.13 and FourPhonon 1.3, with our own scripts for the force constants", "known_error": "In our test of r²SCAN near 300 K on 44 crystals that are bonded in three dimensions, it lay typically 13% above single crystals' measured values and 50% above polycrystals', and one in ten was off by a factor of 2."}, "notes": ["Ca and Mg are ordered here on sites with like surroundings, over which a real sample may mix them at random. The conductivity is the ordered model's. Scattering by disorder is left out, so the disordered alloy's may be several times lower, above all where it mixes unlike masses.", "The conductivity is a mean over directions, for the perfect lattice as it is at 0 K, whether or not that survives to this temperature.", "The force constants were fitted to the forces in 108 randomly displaced supercells, with Born charges found by perturbation theory with r²SCAN.", "The strongest bonds set the cubic forces' share, which says little of a loosely held atom.", "The carriers' medians are weighted by the heat that each mode carries, and that of the free path needn't be the product of the other two. These medians follow whichever modes still carry the heat, so more scattering can raise them.", "Branches are counted from the lowest at each wavevector.", "The phonons' mesh has 3,249 wavevectors, and a listed mode's share of the heat is that of all its equivalent wavevectors together. The modes nearest Γ also stand for the longer waves that the mesh misses, so their shares, and those of the lowest frequencies, depend on the mesh.", "Tunnelling between branches is in the conductivity, and is left out of the shares of the heat and of the medians.", "Wavevectors q are in the reciprocal axes of the conventional cell.", "The remaining notes are on the crystal's structure and ground state.", "The gap in r²SCAN is typically 20 to 30% too narrow, by our tests."], "values": {"conductivity_W_per_m_K": 5.7, "conductivity_by_axis_W_per_m_K": {"a": 5.3, "b": 5.3, "c": 6.4}, "isotopically_pure_conductivity_W_per_m_K": 5.9, "conductivity_in_100_nm_grains_W_per_m_K": 4.3, "conductivity_by_axis_within_one_100_nm_grain_W_per_m_K": {"a": 4.2, "b": 4.2, "c": 4.5}, "frequency_below_which_heat_is_carried_in_100_nm_grains_cm-1": {"50%": 100, "90%": 169}, "percent_of_heat_by_the_lowest_three_branches_in_100_nm_grains": 60, "lattice_thermal_diffusivity_mm2_per_s": 3.4, "isochoric_heat_capacity_MJ_per_m3_K": 1.69, "heat_carriers": {"median_free_path_nm": 14, "median_speed_km_per_s": 2.5, "median_lifetime_ps": 6.5, "percent_of_heat_capacity_that_carries_half_the_heat": 4.6}, "frequency_below_which_heat_is_carried_cm-1": {"50%": 87, "90%": 149}, "percent_of_heat_by_frequency_cm-1": {"0 to 25": 7, "25 to 50": 19, "50 to 75": 17, "75 to 100": 16, "100 to 125": 17, "125 to 150": 14, "150 to 175": 2, "175 to 200": 2, "200 to 225": 2, "over 225": 4}, "percent_of_heat_by_branch": {"1": 26, "2": 19, "3": 23, "4": 7, "5": 11, "6": 5, "7 to 12": 8}, "modes_that_carry_the_most_heat": [{"branch": 3, "at": "q = (0, 0, 1/3)", "equivalent_wavevectors": 2, "frequency_cm-1": 29, "speed_km_per_s": 5.2, "lifetime_ps": 110, "percent_of_heat": 3.2}, {"branch": 2, "at": "q = (1/19, 0, 1/3)", "equivalent_wavevectors": 6, "frequency_cm-1": 23, "speed_km_per_s": 2.9, "lifetime_ps": 130, "percent_of_heat": 2.7}, {"branch": 1, "at": "q = (0, 1/19, 1/3)", "equivalent_wavevectors": 6, "frequency_cm-1": 23, "speed_km_per_s": 3.0, "lifetime_ps": 89, "percent_of_heat": 1.9}, {"branch": 3, "at": "q = (1/19, 0, 0)", "equivalent_wavevectors": 6, "frequency_cm-1": 26, "speed_km_per_s": 5.1, "lifetime_ps": 28, "percent_of_heat": 1.8}, {"branch": 1, "at": "q = (1/19, 1/19, 2/3)", "equivalent_wavevectors": 12, "frequency_cm-1": 42, "speed_km_per_s": 2.7, "lifetime_ps": 61, "percent_of_heat": 1.6}, {"branch": 3, "at": "q = (0, 1/19, 1/3)", "equivalent_wavevectors": 6, "frequency_cm-1": 39, "speed_km_per_s": 5.0, "lifetime_ps": 21, "percent_of_heat": 1.3}, {"branch": 2, "at": "q = (2/19, 0, 1/3)", "equivalent_wavevectors": 6, "frequency_cm-1": 34, "speed_km_per_s": 2.7, "lifetime_ps": 92, "percent_of_heat": 1.2}, {"branch": 1, "at": "q = (2/19, 1/19, 1/3)", "equivalent_wavevectors": 12, "frequency_cm-1": 42, "speed_km_per_s": 2.6, "lifetime_ps": 44, "percent_of_heat": 1.1}], "heat_capacity_weighted_anharmonic_linewidth_percent_of_frequency": 2.2, "cubic_forces_at_classical_thermal_displacements_percent_of_harmonic": 20, "four_phonon_percent_of_heat_carrying_phonons_scattering": 12, "tunnelling_percent_of_conductivity": 3}, "structure": {"cell": {"a": 4.034, "c": 19.771}, "sites": [["Ca", "3a", 0, 0, 0], ["Mg", "3b", 0, 0, 0.5], ["Se", "6c", 0, 0, 0.2433]], "relaxed_in": "r²SCAN", "starting_structure": "a calculated one from the Alexandria database"}, "ground_state": {"method": "r²SCAN", "program": "dft", "energy_above_hull_meV_per_atom": 27, "magnetic_order": "none"}, "notes_on_the_results": {"notes": ["The conductivity would be 16% higher without four-phonon scattering, and unchanged in the relaxation-time approximation.", "Our own correction for the longest sound waves, which phono3py's mesh samples poorly, gives 6% of the conductivity.", "The grains' walls are taken to scatter every phonon. The conductivity in grains includes 0.17 W/(m K) of tunnelling, which was calculated again with the walls' scattering added to the modes' widths. The values by axis within one grain include tunnelling.", "By the fitted force constants, the lowest optical mode at Γ is 116 cm⁻¹, moving the atoms mostly perpendicular to c, with 100% of its kinetic energy on Se; and the lowest mode of the waves that double the cell, at q = (0, 0, 3/2), is 68 cm⁻¹, moving the atoms mostly perpendicular to c, with 73% of its kinetic energy on Se and 27% on Ca. A mode can be low because its atoms are heavy, so these shares needn't show which atom is held most loosely.", "A separate calculation of its harmonic spectrum, by frozen waves, found no imaginary mode at its own wavevectors."]}, "run_times": {"this_property": ["Drawing of randomly displaced supercells: 1 s on 4 vCPUs (Intel Xeon).", "r²SCAN single point, 16 runs: from 8 s (32 atoms, 12 k-points) to 20 s (32 atoms, 24 k-points) on 16 vCPUs, summing to 3.5 min.", "r²SCAN single point, 96 runs: from 6 s (16 atoms, 2×2×2 k-mesh) to 31 s (28 atoms, 12 k-points) on 4 vCPUs (AMD EPYC), summing to 28 min.", "r²SCAN DFPT permittivity and Born charges with their ground state (4 atoms, 108 k-points, further k-points of its own for the field's response): 21 s on 4 vCPUs (AMD EPYC).", "phono3py and FourPhonon, phonon Boltzmann transport with three-phonon scattering and randomly sampled four-phonon processes, after a fit of force constants to given forces (4 atoms, 3,249 three-phonon q-points): 2.8 min on 16 vCPUs (AMD EPYC).", "Together these used 3.6 vCPU-hours."]}}